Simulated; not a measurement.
{"formula": "ZnGaPS", "space_group": "R3m", "property": "Seebeck coefficient against doping and temperature", "of": {"carriers": "electrons"}, "method": {"name": "Boltzmann equation at a constant relaxation time, on r²SCAN's bands with spin–orbit coupling", "program": "The DFT code and BoltzTraP2 26.3.1"}, "notes": ["BoltzTraP2 interpolated the bands from 378 k-points that symmetry leaves distinct, and misses further points near the edges by about 1 meV.", "Each mass is that of one parabolic band with as many electrons and the same conductivity or Seebeck coefficient.", "The values without an axis are for grains of all orientations side by side.", "While one sign of carrier conducts, the coefficient depends on how the relaxation time changes with energy, and not on its length. The second set of values has scattering in proportion to the density of states, which in doped crystals missed measurements by more, nearly always falling short, and sometimes had the wrong sign.", "Doping only moves the Fermi level in the static crystal's bands, which is crude at 10²¹ per cm³. Phonon drag and polarons are left out, and whether the crystal can be so doped or so heated isn't calculated.", "The remaining notes are on the crystal's structure and ground state.", "The gap in r²SCAN is typically 20 to 30% too narrow, by our tests."], "caution": "Some of these results are doubtful; see the notes after them.", "structure": {"cell": {"a": 3.834, "c": 18.836}, "sites": [["Zn", "3a", 0, 0, 0], ["Ga", "3a", 0, 0, 0.4972], ["P", "3a", 0, 0, 0.1242], ["S", "3a", 0, 0, 0.6218]], "relaxed_in": "r²SCAN", "starting_structure": "a calculated one from the Materials Project"}, "values": {"net_doping_per_cm3": [1e+18, 1e+19, 1e+20, 1e+21], "seebeck_coefficient_microvolt_per_K": {"300 K": [-462, -268, -110, -42], "600 K": [-569, -373, -192, -84], "900 K": [-642, -444, -257, -123]}, "seebeck_coefficient_with_scattering_by_density_of_states_microvolt_per_K": {"300 K": [-401, -210, -64, -9], "600 K": [-497, -302, -125, -27], "900 K": [-557, -360, -174, -49]}, "seebeck_coefficient_by_axis_microvolt_per_K": {"a": {"300 K": [-463, -270, -113, -46], "600 K": [-574, -377, -197, -91], "900 K": [-650, -453, -266, -133]}, "c": {"300 K": [-460, -267, -108, -35], "600 K": [-563, -366, -185, -70], "900 K": [-629, -432, -243, -105]}}, "conductivity_over_relaxation_time_1e18_per_ohm_m_s": {"300 K": [0.078, 0.77, 7.2, 60], "600 K": [0.072, 0.71, 6.9, 60], "900 K": [0.067, 0.67, 6.6, 60]}, "conductivity_over_relaxation_time_by_axis_1e18_per_ohm_m_s": {"a": {"300 K": [0.066, 0.65, 6.2, 56], "600 K": [0.062, 0.62, 6.0, 57], "900 K": [0.06, 0.6, 5.9, 58]}, "c": {"300 K": [0.1, 1.0, 9.3, 67], "600 K": [0.091, 0.91, 8.6, 65], "900 K": [0.082, 0.82, 7.9, 63]}}, "fermi_level_above_the_conduction_band_bottom_eV": {"300 K": [-0.07, -0.01, 0.09, 0.34], "600 K": [-0.21, -0.08, 0.06, 0.33], "900 K": [-0.37, -0.19, 0.01, 0.3]}, "conductivity_mass_in_electron_masses": {"300 K": [0.36, 0.37, 0.39, 0.47], "600 K": [0.39, 0.39, 0.41, 0.47], "900 K": [0.42, 0.42, 0.43, 0.47]}, "seebeck_mass_in_electron_masses": {"300 K": [0.78, 0.79, 0.87, 1.4], "600 K": [0.9, 0.91, 0.97, 1.5], "900 K": [1.1, 1.1, 1.1, 1.6]}, "highest_power_factor_over_relaxation_time_1e10_W_per_m_K2_s": {"300 K": 11, "600 K": 42, "900 K": 90}, "doping_at_that_power_factor_per_cm3": {"300 K": 1e+21, "600 K": 1e+21, "900 K": 1e+21}, "seebeck_coefficient_at_that_power_factor_microvolt_per_K": {"300 K": -42, "600 K": -84, "900 K": -123}, "with_a_coefficient_of_at_least_100_microvolt_per_K": {"highest_power_factor_over_relaxation_time_1e10_W_per_m_K2_s": {"300 K": 8.8, "600 K": 35}, "doping_at_that_power_factor_per_cm3": {"300 K": 1e+20, "600 K": 5e+20}, "seebeck_coefficient_at_that_power_factor_microvolt_per_K": {"300 K": -101, "600 K": -101}}, "gap_of_these_bands_eV": 2.25}, "ground_state": {"method": "r²SCAN", "program": "dft", "energy_above_hull_meV_per_atom": 25, "magnetic_order": "none"}, "notes_on_the_results": {"notes": ["The bands have a gap of 2.25 eV, against a gap of 2.28 eV without spin–orbit coupling.", "Within 0.3 eV of their bottom, the conduction bands have minima at the zone-boundary point k = (0, 0.5, 1) (3 valleys) and at Γ (one valley, 0.08 eV higher). Here k is in the reciprocal axes of the conventional cell. Valleys with a barrier of under 15 meV between them count as one.", "The highest power factor is sought among the dopings of 10¹⁷ to 10²¹ per cm³ that give the coefficient the carriers' own sign, and leave the Fermi level within 0.5 eV of the gap. At 300, 600 and 900 K it is still rising at one of those limits. At 300 and 600 K its coefficient is under 100 μV/K in size, so the carriers' own conduction of heat would leave a poor thermoelectric."], "on_the_method": {"known_error": "In our only tests with gaps over 1 eV in r²SCAN, on three oxides and TiCoSb, whose gaps reach 2.2 eV, it fell short of all 14 measured coefficients, typically by a third."}}, "run_times": {"this_property": ["r²SCAN+SOC single point with band energies, 2 runs (4 atoms, 108 k-points): 7 s (bands at 3 k-points) and 14 s (bands at 58 k-points) on 4 vCPUs (AMD EPYC).", "r²SCAN+SOC single point with band energies, 2 runs (4 atoms, 108 k-points): 10 s (bands at 164 k-points) and 11 s (bands at 189 k-points) on 16 vCPUs (AMD EPYC).", "BoltzTraP2, band interpolation and Boltzmann transport (4 atoms, 10 bands, 378 irreducible k-points): 25 s on 4 vCPUs (AMD EPYC).", "BoltzTraP2, band interpolation and search for valleys (4 atoms, 10 bands, 378 irreducible k-points): 26 s on 4 vCPUs (AMD EPYC).", "Together these used 10 vCPU-minutes."]}}